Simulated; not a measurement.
{"formula": "RbThTcN4", "space_group": "P2_1/m", "property": "spin–orbit splittings at the band edges", "method": {"name": "r²SCAN with spin–orbit coupling", "program": "dft", "known_error": "In our tests on 11 semiconductors with no atom heavier than tellurium, r²SCAN's split-off energies were typically 5% under the measured ones (in Carrier and Wei, arXiv:cond-mat/0403409), while its gaps are usually too narrow, and its spin splittings have had only one test against measurement (Sakano et al., arXiv:1205.3005)."}, "notes": ["The bands, and so the gap, were made self-consistent with spin–orbit coupling, with no atom moved.", "The crystal has an inversion, which with time reversal keeps every level twofold, so no band's spins are split.", "Coordinates of k are in the reciprocal axes of the conventional cell.", "The remaining notes are on the crystal's structure and ground state.", "One of its competing phases is an azide, and r²SCAN makes azides too stable beside N₂. So an azide can seem stable though the real one would release energy by giving off N₂.", "The gap in r²SCAN is typically 20 to 30% too narrow, by our tests."], "structure": {"cell": {"a": 6.193, "b": 5.889, "c": 7.929, "beta": 105.04}, "sites": [["Rb", "2e", 0.2162, 0.25, 0.4257], ["Th", "2e", 0.2794, 0.25, 0.9394], ["Tc", "2e", 0.7508, 0.25, 0.8452], ["N", "2e", 0.9358, 0.25, 0.7057], ["N", "2e", 0.9406, 0.25, 0.0541], ["N", "4f", 0.4416, 0.5129, 0.1688]], "relaxed_in": "r²SCAN", "starting_structure": "a calculated one from the Alexandria database"}, "values": {"r²SCAN_gap_without_the_coupling_eV": 2.35, "r²SCAN_gap_with_the_coupling_eV": 2.32, "valence_top_at": "near k = (0, 0.33, 0)", "conduction_bottom_at": "zone-boundary point k = (0.5, 0, 0)", "valence_spin_splitting_meV": 0, "valence_spin_splitting_coefficient_α_eV_Å": 0, "conduction_spin_splitting_meV": 0, "conduction_spin_splitting_coefficient_α_eV_Å": 0}, "ground_state": {"method": "r²SCAN", "program": "dft", "energy_above_hull_meV_per_atom": 35, "magnetic_order": "none"}, "notes_on_the_results": {"notes": ["Without the coupling, neither edge is a threefold level that lies clear of the other bands, so no split-off energy is given."]}, "run_times": {"this_property": ["r²SCAN+SOC single point with band energies (14 atoms, 36 k-points, with a search for the band edges over many further k-points): 28 s on 16 vCPUs (Intel Xeon)."]}}